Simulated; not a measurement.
{"series": "Core levels after adsorption of H2O2 on monoclinic HfO₂(-111)", "what_changes": "how the surface is ended", "about": "These values are gathered from the members' own records, and the series may have further members that aren't given here. A pair of members is compared in the methods that have both. The methods disagree on it if two put it in opposite orders, each by more than any stated margin, and it's otherwise too close to tell if one is within that margin. Signs are counted likewise. A percentage is null where the mean size is within the margin. Agreement between methods doesn't show that they're right.", "quantities": [{"quantity": "O 1s binding energy from the clean face's vacuum level, in eV", "methods_and_checks": ["Plane-wave PAW DFT in VASP 6.6.1, as the difference of total energies with and without a core hole, corrected on a surface for the hole's periodic images. Each functional takes the same structure, which r²SCAN+rVV10 in our DFT code relaxed, mostly from a learned potential's proposal. Each element's binding energies are tied to one measured line, so the functionals' agreement on their size shows little, and it's their changes between members that test them. The runs have a frozen core, and on our test molecules r²SCAN's 2p shifts of Al, Si, P and S were on average 6 to 7% larger than all-electron PySCF's, by up to 0.6 eV, and some metals' were off by as large a share or more. A small shift whose initial- and final-state parts nearly cancel can be off by a larger one. A member with unlike atoms of an element gives the sort that its note names. Unless the quantity names an element, that atom can be of another element from one member to the next, as the one that binds comes first. Outside metals each face has its own zero, its vacuum level, so a change of binding energy between faces includes that of their potentials, and spectra wouldn't show it as it stands. Members can differ in their site and coverage, and their own records have the known errors."], "members": [{"member": "bare monoclinic HfO₂(-111)", "note": "1s of O in H2O2, bonded to H and O, and to Hf of the surface; its own record has a doubt; its sort is unchecked against measurements. Its energy was slow to settle, probably as electrons drifted into a level that the hole pulls down, so every functional's value may include some or all of that transfer.", "r²SCAN": 538.3, "HSE06": 538.34, "PBEsol": 538.38}, {"member": "fluorinated monoclinic HfO₂(-111), with 18.3 F per nm²", "note": "1s of O in H2O2, bonded to H and O, and to Hf of the surface; its own record has a doubt; its sort is unchecked against measurements. Its energy was slow to settle, probably as electrons drifted into a level that the hole pulls down, so every functional's value may include some or all of that transfer.", "HSE06": 541.61, "PBEsol": 541.46}, {"member": "hydroxylated monoclinic HfO₂(-111), with 2.3 terminal OH and 2.3 bridging OH per nm²", "note": "1s of O in H2O2, bonded to H and O, and to Hf of the surface; its own record has a doubt; its sort is unchecked against measurements. Its energy was slow to settle, probably as electrons drifted into a level that the hole pulls down, so every functional's value may include some or all of that transfer.", "r²SCAN": 538.74, "HSE06": 538.83, "PBEsol": 538.73}]}, {"quantity": "shift from free H2O2's O bonded to H and O, in eV", "methods_and_checks": ["Plane-wave PAW DFT in VASP 6.6.1, as the difference of total energies with and without a core hole, corrected on a surface for the hole's periodic images. Each functional takes the same structure, which r²SCAN+rVV10 in our DFT code relaxed, mostly from a learned potential's proposal. Each element's binding energies are tied to one measured line, so the functionals' agreement on their size shows little, and it's their changes between members that test them. The runs have a frozen core, and on our test molecules r²SCAN's 2p shifts of Al, Si, P and S were on average 6 to 7% larger than all-electron PySCF's, by up to 0.6 eV, and some metals' were off by as large a share or more. A small shift whose initial- and final-state parts nearly cancel can be off by a larger one. A member with unlike atoms of an element gives the sort that its note names. Unless the quantity names an element, that atom can be of another element from one member to the next, as the one that binds comes first. Outside metals each face has its own zero, its vacuum level, so a change of binding energy between faces includes that of their potentials, and spectra wouldn't show it as it stands. Members can differ in their site and coverage, and their own records have the known errors."], "members": [{"member": "bare monoclinic HfO₂(-111)", "note": "1s of O in H2O2, bonded to H and O, and to Hf of the surface; counted from free H2O2's O bonded to H and O; its own record has a doubt; its sort is unchecked against measurements. Its energy was slow to settle, probably as electrons drifted into a level that the hole pulls down, so every functional's value may include some or all of that transfer.", "r²SCAN": -2.57, "HSE06": -2.55, "PBEsol": -2.59}, {"member": "fluorinated monoclinic HfO₂(-111), with 18.3 F per nm²", "note": "1s of O in H2O2, bonded to H and O, and to Hf of the surface; counted from free H2O2's O bonded to H and O; its own record has a doubt; its sort is unchecked against measurements. Its energy was slow to settle, probably as electrons drifted into a level that the hole pulls down, so every functional's value may include some or all of that transfer.", "HSE06": 0.71, "PBEsol": 0.49}, {"member": "hydroxylated monoclinic HfO₂(-111), with 2.3 terminal OH and 2.3 bridging OH per nm²", "note": "1s of O in H2O2, bonded to H and O, and to Hf of the surface; counted from free H2O2's O bonded to H and O; its own record has a doubt; its sort is unchecked against measurements. Its energy was slow to settle, probably as electrons drifted into a level that the hole pulls down, so every functional's value may include some or all of that transfer.", "r²SCAN": -2.14, "HSE06": -2.06, "PBEsol": -2.24}]}, {"quantity": "shift from the substrate's own line, of a surface atom that the species has changed, in eV", "methods_and_checks": ["Plane-wave PAW DFT in VASP 6.6.1, as the difference of total energies with and without a core hole, corrected on a surface for the hole's periodic images. Each functional takes the same structure, which r²SCAN+rVV10 in our DFT code relaxed, mostly from a learned potential's proposal. Each element's binding energies are tied to one measured line, so the functionals' agreement on their size shows little, and it's their changes between members that test them. The runs have a frozen core, and on our test molecules r²SCAN's 2p shifts of Al, Si, P and S were on average 6 to 7% larger than all-electron PySCF's, by up to 0.6 eV, and some metals' were off by as large a share or more. A small shift whose initial- and final-state parts nearly cancel can be off by a larger one. A member with unlike atoms of an element gives the sort that its note names. Unless the quantity names an element, that atom can be of another element from one member to the next, as the one that binds comes first. Outside metals each face has its own zero, its vacuum level, so a change of binding energy between faces includes that of their potentials, and spectra wouldn't show it as it stands. Members can differ in their site and coverage, and their own records have the known errors."], "members": [{"member": "bare monoclinic HfO₂(-111)", "note": "4f7/2 of surface Hf bonded to 6 O, and to O of the species; its sort is unchecked against measurements", "r²SCAN": 0.02, "HSE06": 0.06, "PBEsol": 0.0}, {"member": "fluorinated monoclinic HfO₂(-111), with 18.3 F per nm²", "note": "4f7/2 of surface Hf bonded to 3 O and 4 F, and to O of the species; its sort is unchecked against measurements", "r²SCAN": 0.98, "HSE06": 1.03, "PBEsol": 0.92}, {"member": "hydroxylated monoclinic HfO₂(-111), with 2.3 terminal OH and 2.3 bridging OH per nm²", "note": "4f7/2 of surface Hf bonded to 6 O, and to O of the species; its sort is unchecked against measurements", "r²SCAN": 0.11, "HSE06": 0.13, "PBEsol": 0.1}], "agreement": {"margin": 0.1, "all methods": {"on_each_member's_sign": {"agree": 1, "disagree": 0, "too_close_to_tell": 2}, "on_each_pair's_order": {"agree": 2, "disagree": 0, "too_close_to_tell": 1}}, "HSE06 against r²SCAN": {"on_each_member's_sign": {"agree": 2, "disagree": 0, "too_close_to_tell": 1}, "on_each_pair's_order": {"agree": 2, "disagree": 0, "too_close_to_tell": 1}, "mean_difference": 0.0367, "mean_absolute_difference_as_percent_of_the_mean_size": 9.9, "mean_absolute_difference_in_changes_between_members_as_percent_of_their_mean_size": 3.1}, "PBEsol against r²SCAN": {"on_each_member's_sign": {"agree": 1, "disagree": 0, "too_close_to_tell": 2}, "on_each_pair's_order": {"agree": 2, "disagree": 0, "too_close_to_tell": 1}, "mean_difference": -0.03, "mean_absolute_difference_as_percent_of_the_mean_size": 8.1, "mean_absolute_difference_in_changes_between_members_as_percent_of_their_mean_size": 5.2}}}]}